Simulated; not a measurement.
{"material": "amorphous Sn₇₃Ge₁₅Zn₁₂ oxide", "family": "amorphous oxide semiconductors", "design": {"base": "Sn", "second": "Zn", "second_percent": 12, "third": "Ge", "third_percent": 15, "fourth": null, "fourth_percent": 0}, "nominal_atomic_percent": {"Ge": 5.21, "O": 65.28, "Sn": 25.35, "Zn": 4.17}, "method": "One cell of this glass, which learned potentials quenched from the melt and DFT then relaxed. One cell's values scatter about the glass's. Springs kept the hot anions from pairing. So fast a quench leaves more disorder than a real glass has, and the composition may really crystallise or unmix. VASP then calculated the cells in r²SCAN+rVV10 at one k-point, without spin. A cell counts as relaxed if no force is over 0.15 eV/Å. A learned potential proposes how the ions follow a strain or a field, and directions in which it slides are pinned. That can leave one cell's modulus a fifth too high. The moduli are Voigt's averages, an upper bound. Neighbours are counted within 1.32 times the cation's usual distance to its three nearest anions, and their means are over the cations. The mean bond length averages each kind of bond's median. The formation energy is from the elements' crystals and molecules, whose runs had their own cutoff and k-meshes, with no correction. The electrons' responses are plain r²SCAN's. ε∞ is from our DFT code, by perturbation theory on a 3×3×3 mesh, with the cells as VASP had relaxed them. The ions' part of κ is VASP's, with Born charges from a finite field at one k-point. The spectrum is VASP's, of independent electrons on a 3×3×3 mesh, with the empty bands raised by HSE06's shift. Tauc's line is fitted where α is 30,000 to 200,000 per cm, and no gap is given where it ends well below the cells' lowest transitions. The index is at 633 nm, from our DFT code's ε∞, with that spectrum's dispersion.", "check_against_measurements": {"summary": "Against measurements on dense films and bulk glasses of oxides and oxynitrides, this method's mean error, and its root-mean-square error in a change, were: density 1% low and 5% (45 cases); Young's modulus 18% low and 21% (29 cases); index 1% high and 3% (34 cases); dielectric constant κ 3% low and 37% (76 cases); Tauc gap 13% low and 23% (31 cases, and 1 with no value). Over amorphous materials of all sorts, they were 1% high and 2% for 50 bond lengths, and 1% high and 13% for 53 coordination numbers. No formation energy or thermal conductivity was compared. Those cases had ε∞ from VASP's finite field at one k-point, so the index and κ with our DFT code's ε∞ haven't been compared with measurements.", "properties": {"density": {"bar": "met", "least_change_taken_as_resolved": "12%"}, "Young's modulus": {"bar": "missed, with an error in a change of 21% (23% among films), against a bar of 11% and 64% for predicting no change", "least_change_taken_as_resolved": "26%"}, "refractive index": {"bar": "missed, with an error in a change of 4.1% among films, against a bar of 3.5% and 19% for predicting no change", "least_change_taken_as_resolved": "7%"}, "dielectric constant κ": {"bar": "missed, with an error in a change of 37% (45% among films), against a bar of 15% and 90% for predicting no change", "least_change_taken_as_resolved": "57%"}, "mean bond length": {"bar": "missed, with an error in a change of 2.7% among films, against a bar of 2% and 22% for predicting no change", "least_change_taken_as_resolved": "4%"}, "mean coordination number": {"bar": "missed, with an error in a change of 13% (15% among films), against a bar of 10% and 69% for predicting no change", "least_change_taken_as_resolved": "17%"}}}, "atoms_in_the_cell": {"Ge": 5, "O": 64, "Sn": 25, "Zn": 4}, "density_g_per_cm3": 6.105, "youngs_modulus_gpa": 103.121, "mean_coordination": 5.441, "mean_bond_length_angstrom": 2.021, "formation_energy_ev_per_atom": -1.711, "static_dielectric_constant": 15.479, "refractive_index": 2.079, "tauc_gap_ev": 2.419, "bulk_modulus_gpa": 84.803, "shear_modulus_gpa": 39.744, "electronic_dielectric_constant": 4.115, "hse06_gap_between_levels_at_gamma_ev": 2.23, "failures": [], "structure_from_the_learned_potential": {"cubic_cell_side_angstrom": 10.827, "positions_angstrom": {"Ge": [[10.709, 3.113, 4.518], [0.573, 9.874, 2.124], [5.154, 10.666, 9.748], [0.137, 10.614, 5.008], [3.708, 6.512, 6.271]], "O": [[10.369, 7.622, 7.305], [2.045, 1.396, 0.159], [10.45, 8.495, 2.193], [0.83, 2.697, 8.389], [1.874, 9.451, 1.057], [4.822, 5.063, 6.371], [1.371, 10.133, 3.761], [7.274, 9.311, 7.531], [2.61, 5.829, 7.598], [6.294, 1.514, 7.204], [2.091, 0.374, 8.58], [7.48, 3.979, 2.853], [2.183, 7.055, 2.355], [7.863, 2.751, 0.527], [5.326, 0.883, 2.885], [6.305, 9.745, 4.786], [10.519, 1.411, 4.679], [9.556, 9.684, 4.686], [0.519, 5.882, 9.987], [9.85, 1.674, 9.886], [4.646, 1.494, 9.733], [5.557, 3.987, 8.628], [5.85, 4.867, 0.161], [2.86, 4.053, 10.106], [6.79, 3.689, 5.685], [0.954, 10.506, 6.522], [6.88, 10.771, 9.888], [2.481, 1.835, 3.188], [4.001, 9.23, 3.031], [8.446, 3.383, 8.244], [4.915, 3.954, 2.743], [7.995, 6.157, 1.79], [3.004, 6.605, 0.02], [2.104, 8.577, 8.714], [0.096, 3.701, 0.448], [5.696, 6.376, 3.862], [5.357, 7.451, 6.29], [4.481, 2.587, 4.894], [9.324, 0.897, 7.012], [10.445, 5.817, 2.021], [1.46, 3.662, 5.056], [10.384, 3.201, 2.802], [0.008, 5.056, 7.574], [2.115, 4.162, 2.131], [8.319, 6.307, 4.694], [4.656, 9.968, 8.086], [4.846, 6.957, 8.856], [4.13, 9.655, 10.737], [2.683, 8.006, 5.957], [10.718, 6.795, 4.572], [10.299, 9.785, 8.968], [7.477, 1.359, 4.854], [3.031, 5.74, 4.746], [8.781, 4.9, 10.298], [9.512, 3.828, 5.571], [5.319, 7.35, 1.54], [7.693, 7.629, 9.62], [3.221, 2.813, 7.447], [8.901, 9.864, 0.487], [10.75, 0.668, 1.752], [7.72, 8.618, 2.974], [3.88, 10.72, 5.742], [7.954, 1.031, 2.437], [7.701, 6.059, 7.144]], "Sn": [[7.156, 3.792, 9.783], [6.558, 5.729, 5.484], [3.663, 0.249, 3.727], [3.541, 8.18, 1.313], [9.238, 7.233, 3.073], [9.084, 4.392, 1.514], [6.318, 2.475, 3.486], [1.175, 2.368, 1.627], [5.057, 3.099, 6.8], [5.906, 10.471, 6.547], [1.383, 5.721, 1.017], [7.926, 10.426, 3.797], [8.416, 9.421, 9.449], [2.819, 2.216, 9.343], [8.21, 2.405, 6.467], [10.285, 3.932, 9.308], [8.825, 0.954, 0.65], [4.263, 5.365, 9.772], [1.029, 6.932, 8.379], [3.198, 3.848, 3.846], [6.085, 5.544, 2.073], [9.67, 6.126, 6.204], [10.8, 0.739, 8.311], [2.727, 9.691, 7.142], [6.54, 7.469, 8.047]], "Zn": [[1.719, 7.12, 4.207], [2.173, 10.082, 10.154], [5.786, 8.306, 3.376], [1.707, 4.042, 7.0]]}}, "structure_relaxed_by_dft": {"cubic_cell_side_angstrom": 10.788, "positions_angstrom": {"Ge": [[10.659, 3.105, 4.492], [0.549, 9.85, 2.107], [5.185, 10.648, 9.748], [0.123, 10.581, 5.0], [3.686, 6.495, 6.241]], "O": [[10.306, 7.613, 7.286], [2.043, 1.383, 0.154], [10.462, 8.421, 2.214], [0.821, 2.683, 8.358], [1.86, 9.419, 1.05], [4.786, 5.037, 6.328], [1.366, 10.113, 3.752], [7.295, 9.28, 7.523], [2.62, 5.823, 7.607], [6.291, 1.508, 7.194], [2.126, 0.382, 8.546], [7.459, 3.95, 2.852], [2.193, 7.032, 2.361], [7.78, 2.718, 0.515], [5.283, 0.86, 2.854], [6.306, 9.674, 4.789], [10.419, 1.402, 4.636], [9.514, 9.624, 4.682], [0.476, 5.914, 9.977], [9.796, 1.643, 9.845], [4.687, 1.526, 9.716], [5.521, 3.992, 8.568], [5.795, 4.843, 0.146], [2.823, 4.052, 10.05], [6.764, 3.67, 5.643], [0.973, 10.504, 6.5], [6.93, 10.737, 9.903], [2.457, 1.834, 3.161], [3.976, 9.196, 3.04], [8.408, 3.36, 8.211], [4.886, 3.93, 2.714], [7.946, 6.129, 1.784], [2.979, 6.602, 0.011], [2.137, 8.548, 8.691], [0.081, 3.683, 0.422], [5.649, 6.347, 3.844], [5.342, 7.431, 6.281], [4.451, 2.56, 4.861], [9.306, 0.883, 6.982], [10.391, 5.787, 2.023], [1.456, 3.612, 5.047], [10.328, 3.19, 2.779], [0.013, 5.045, 7.557], [2.102, 4.156, 2.103], [8.267, 6.33, 4.688], [4.684, 9.938, 8.087], [4.856, 6.975, 8.859], [4.14, 9.649, 10.73], [2.66, 7.998, 5.936], [10.685, 6.736, 4.568], [10.337, 9.727, 8.928], [7.436, 1.337, 4.835], [2.982, 5.719, 4.734], [8.719, 4.876, 10.257], [9.471, 3.834, 5.556], [5.301, 7.332, 1.512], [7.714, 7.569, 9.599], [3.213, 2.782, 7.412], [8.957, 9.782, 0.495], [10.686, 0.677, 1.739], [7.695, 8.591, 2.921], [3.885, 10.695, 5.735], [7.889, 1.0, 2.402], [7.677, 6.006, 7.137]], "Sn": [[7.099, 3.766, 9.738], [6.526, 5.707, 5.464], [3.62, 0.253, 3.721], [3.529, 8.167, 1.311], [9.193, 7.199, 3.056], [9.035, 4.367, 1.501], [6.285, 2.447, 3.451], [1.155, 2.361, 1.605], [5.04, 3.079, 6.756], [5.913, 10.432, 6.534], [1.366, 5.726, 1.023], [7.9, 10.379, 3.781], [8.458, 9.348, 9.416], [2.839, 2.211, 9.315], [8.182, 2.389, 6.437], [10.231, 3.921, 9.262], [8.731, 0.912, 0.607], [4.218, 5.371, 9.707], [1.018, 6.933, 8.364], [3.178, 3.846, 3.823], [6.042, 5.527, 2.052], [9.631, 6.099, 6.185], [10.784, 0.738, 8.281], [2.743, 9.676, 7.128], [6.544, 7.44, 8.028]], "Zn": [[1.704, 7.165, 4.199], [2.169, 10.051, 10.119], [5.761, 8.28, 3.359], [1.709, 4.021, 6.98]]}}, "run_times": ["r²SCAN response to a field in our DFT code, 4 runs (98 to 101 atoms): 27 to 34 s each on one H100."]}